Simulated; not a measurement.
{"formula": "LiLaOTe", "space_group": "P4/nmm", "property": "Bader charges", "method": {"name": "r²SCAN, with Bader's analysis of the density", "program": "our DFT code", "known_error": "In our tests on over 100 crystals, our DFT code's and VASP's mean charges of an element differed by 0.01 e in the median, and by about 0.3 e at most, in perchlorates, where our DFT code's match a calculation with all the electrons."}, "notes": ["A Bader charge is not an oxidation state: in a salt it's usually smaller, and in an alloy it also counts how the atoms share the space.", "Our own script averages the atoms' charges, and gives any maximum of the density on a bond between two like atoms of a non-metal or metalloid to those atoms.", "The values leave out spin–orbit coupling.", "The remaining notes are on the crystal's structure and ground state.", "The gap in r²SCAN is typically 20 to 30% too narrow, by our tests.", "With spin–orbit coupling a gap in r²SCAN is usually too narrow, so it needn't be nearer the real one than the gap without."], "values": {"mean_charges_e": {"Li": 0.87, "La": 2.04, "O": -1.36, "Te": -1.55}, "mean_basin_volumes_Å3": {"Li": 3.8, "La": 20.5, "O": 13.9, "Te": 48.5}}, "structure": {"origin_choice": 2, "cell": {"a": 4.231, "c": 9.688}, "sites": [["Li", "2a", 0.75, 0.25, 0], ["La", "2c", 0.25, 0.25, 0.381], ["O", "2b", 0.75, 0.25, 0.5], ["Te", "2c", 0.25, 0.25, 0.8188]], "relaxed_in": "r²SCAN", "starting_structure": "a calculated one from the Alexandria database"}, "ground_state": {"method": "r²SCAN", "program": "our DFT code", "energy_above_hull_meV_per_atom": 0, "magnetic_order": "none"}, "run_times": {"this_property": ["Our DFT code, r²SCAN single point with Bader charges (8 atoms, 256 k-points): 14 s on 4 vCPUs (Intel Xeon)."]}}